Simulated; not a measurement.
{"material": "amorphous Si₅₅Mg₄₀Y₅ oxide", "family": "silicate glasses and oxynitrides", "design": {"base": "Si", "second": "Mg", "second_percent": 40, "third": "Y", "third_percent": 5, "fourth": null, "fourth_percent": 0, "nitrogen": 0}, "nominal_atomic_percent": {"Mg": 15.53, "O": 61.17, "Si": 21.36, "Y": 1.94}, "method": "One cell of this glass, which learned potentials quenched from the melt and DFT then relaxed. One cell's values scatter about the glass's. Springs kept the hot anions from pairing. So fast a quench leaves more disorder than a real glass has, and the composition may really crystallise or unmix. VASP then calculated the cells in r²SCAN+rVV10 at one k-point, without spin. A cell counts as relaxed if no force is over 0.15 eV/Å. A learned potential proposes how the ions follow a strain or a field, and directions in which it slides are pinned. That can leave one cell's modulus a fifth too high. The moduli are Voigt's averages, an upper bound. Neighbours are counted within 1.32 times the cation's usual distance to its three nearest anions, and their means are over the cations. The mean bond length averages each kind of bond's median. The formation energy is from the elements' crystals and molecules, whose runs had their own cutoff and k-meshes, with no correction. The electrons' responses are plain r²SCAN's. The spectrum is of independent electrons on a finer mesh, with the empty bands raised by HSE06's shift. Tauc's line is fitted where α is 30,000 to 200,000 per cm, and no gap is given where it ends well below the cells' lowest transitions. The index is at 633 nm, from ε∞ in a finite field, with that spectrum's dispersion.", "check_against_measurements": {"summary": "Against measurements on dense films and bulk glasses of oxides and oxynitrides, this method's mean error, and its root-mean-square error in a change, were: density 1% low and 5% (45 cases); Young's modulus 18% low and 21% (29 cases); index 1% high and 3% (34 cases); dielectric constant κ 3% low and 37% (76 cases); Tauc gap 13% low and 23% (31 cases, and 1 with no value). Over amorphous materials of all sorts, they were 1% high and 2% for 50 bond lengths, and 1% high and 13% for 53 coordination numbers. No formation energy or thermal conductivity was compared.", "properties": {"density": {"bar": "met", "least_change_taken_as_resolved": "12%"}, "Young's modulus": {"bar": "missed, with an error in a change of 21% (23% among films), against a bar of 11% and 64% for predicting no change", "least_change_taken_as_resolved": "26%"}, "refractive index": {"bar": "missed, with an error in a change of 4.1% among films, against a bar of 3.5% and 19% for predicting no change", "least_change_taken_as_resolved": "7%"}, "dielectric constant κ": {"bar": "missed, with an error in a change of 37% (45% among films), against a bar of 15% and 90% for predicting no change", "least_change_taken_as_resolved": "45%"}, "Tauc gap": {"bar": "missed, with an error in a change of 23%, against a bar of 9% and 39% for predicting no change", "least_change_taken_as_resolved": "26%"}, "mean bond length": {"bar": "missed, with an error in a change of 2.7% among films, against a bar of 2% and 22% for predicting no change", "least_change_taken_as_resolved": "4%"}, "mean coordination number": {"bar": "missed, with an error in a change of 13% (15% among films), against a bar of 10% and 69% for predicting no change", "least_change_taken_as_resolved": "17%"}}}, "atoms_in_the_cell": {"Mg": 15, "O": 60, "Si": 21, "Y": 2}, "density_g_per_cm3": 2.91, "youngs_modulus_gpa": 99.69, "mean_coordination": 4.421, "mean_bond_length_angstrom": 1.843, "formation_energy_ev_per_atom": -3.03, "static_dielectric_constant": 6.855, "refractive_index": 1.608, "tauc_gap_ev": 6.113, "bulk_modulus_gpa": 71.218, "shear_modulus_gpa": 39.35, "electronic_dielectric_constant": 2.551, "hse06_gap_between_levels_at_gamma_ev": 5.724, "failures": [], "structure_from_the_learned_potential": {"cubic_cell_side_angstrom": 10.667, "positions_angstrom": {"Mg": [[8.73, 3.148, 5.872], [1.118, 0.47, 10.009], [0.546, 8.692, 5.008], [2.843, 6.387, 1.94], [4.289, 2.096, 6.512], [2.926, 0.591, 4.149], [8.638, 6.374, 4.405], [8.188, 9.272, 3.19], [0.041, 6.902, 2.557], [4.905, 10.575, 1.537], [10.074, 0.812, 4.562], [4.076, 1.908, 9.914], [10.038, 5.367, 7.407], [6.843, 0.489, 8.364], [6.106, 6.238, 2.742]], "O": [[6.025, 1.029, 6.693], [3.048, 2.46, 4.169], [9.429, 0.169, 2.834], [10.082, 5.295, 3.545], [1.811, 7.877, 2.857], [1.343, 4.105, 7.08], [9.147, 3.7, 7.653], [3.331, 5.679, 6.527], [3.34, 10.109, 2.553], [8.312, 1.325, 5.385], [6.867, 7.752, 0.474], [4.815, 6.034, 4.24], [2.208, 8.718, 6.365], [7.823, 5.6, 1.817], [7.656, 3.458, 0.085], [9.695, 8.02, 3.8], [0.974, 3.328, 2.596], [1.236, 10.255, 3.918], [9.027, 9.186, 0.926], [0.874, 2.189, 8.947], [10.248, 10.149, 6.026], [3.496, 0.353, 5.957], [4.66, 9.04, 0.025], [3.087, 0.256, 10.002], [0.889, 9.92, 1.315], [6.941, 7.638, 4.062], [7.125, 10.015, 9.789], [1.78, 4.419, 9.743], [0.773, 6.453, 6.302], [10.051, 0.943, 0.242], [6.009, 1.904, 4.273], [5.072, 6.749, 9.41], [3.279, 4.271, 2.203], [5.729, 3.916, 2.775], [1.081, 6.129, 1.008], [5.979, 2.027, 9.379], [4.667, 6.752, 1.414], [4.407, 1.869, 1.337], [6.73, 10.09, 4.556], [2.437, 8.306, 9.653], [9.041, 3.253, 2.278], [7.501, 4.251, 4.724], [5.028, 4.001, 0.21], [8.829, 0.681, 8.065], [4.188, 9.52, 8.033], [10.26, 2.833, 4.678], [5.754, 6.19, 6.8], [5.047, 3.862, 5.586], [7.519, 6.906, 8.56], [0.522, 10.099, 8.507], [7.127, 8.634, 6.586], [0.068, 6.215, 9.083], [2.001, 4.864, 4.472], [9.373, 8.613, 7.879], [3.366, 2.778, 8.244], [6.339, 4.545, 8.698], [9.885, 4.479, 0.149], [6.737, 9.962, 1.804], [4.723, 8.696, 5.541], [8.789, 6.513, 6.352]], "Si": [[4.732, 5.523, 5.721], [9.968, 10.483, 1.376], [4.611, 3.42, 1.69], [6.291, 8.627, 5.186], [2.318, 3.641, 3.431], [6.137, 3.525, 4.33], [0.566, 5.358, 10.366], [9.862, 10.209, 7.585], [3.616, 9.494, 6.475], [3.543, 9.435, 9.536], [8.198, 7.653, 7.296], [1.87, 3.362, 8.471], [7.426, 9.307, 0.48], [1.845, 5.294, 6.034], [6.806, 0.893, 5.286], [10.212, 3.7, 3.329], [8.552, 4.35, 1.188], [6.26, 3.511, 9.91], [6.134, 6.106, 8.369], [1.847, 9.483, 2.601], [5.307, 7.516, 0.159]], "Y": [[1.041, 7.97, 8.128], [9.392, 2.444, 9.332]]}}, "structure_relaxed_by_dft": {"cubic_cell_side_angstrom": 10.608, "positions_angstrom": {"Mg": [[8.721, 3.076, 5.889], [1.135, 0.504, 9.928], [0.531, 8.539, 4.974], [3.01, 6.322, 2.451], [4.176, 2.138, 6.345], [2.866, 0.577, 4.16], [8.601, 6.266, 4.367], [8.118, 9.158, 3.155], [0.071, 6.811, 2.542], [4.889, 10.492, 1.559], [10.014, 0.718, 4.517], [4.107, 1.942, 9.833], [9.952, 5.369, 7.425], [6.775, 0.485, 8.269], [6.112, 6.276, 2.65]], "O": [[5.944, 1.089, 6.605], [3.022, 2.447, 4.349], [9.334, 0.104, 2.788], [10.092, 5.194, 3.547], [1.789, 7.827, 3.042], [1.326, 4.104, 7.033], [9.087, 3.697, 7.653], [3.288, 5.684, 6.457], [3.307, 10.046, 2.577], [8.259, 1.283, 5.331], [6.779, 7.622, 0.424], [4.581, 6.121, 4.067], [2.186, 8.643, 6.355], [7.912, 5.656, 1.902], [7.636, 3.632, 0.042], [9.614, 7.92, 3.74], [1.007, 3.173, 2.611], [1.178, 10.22, 3.925], [8.975, 9.074, 0.821], [0.869, 2.216, 8.9], [10.124, 9.993, 5.986], [3.456, 0.334, 5.941], [4.602, 8.98, 0.058], [3.096, 0.311, 9.965], [0.872, 9.77, 1.334], [6.871, 7.561, 4.067], [7.029, 9.898, 9.674], [1.877, 4.397, 9.704], [0.72, 6.446, 6.231], [10.021, 0.911, 0.24], [5.999, 1.937, 4.169], [4.938, 6.724, 9.281], [3.309, 4.162, 2.268], [5.795, 3.989, 2.706], [1.219, 6.077, 1.101], [6.038, 2.036, 9.34], [4.606, 6.658, 1.391], [4.473, 1.848, 1.364], [6.617, 10.041, 4.48], [2.369, 8.33, 9.621], [8.984, 3.209, 2.257], [7.542, 4.243, 4.708], [4.99, 3.984, 0.17], [8.76, 0.709, 8.014], [4.187, 9.471, 8.013], [10.226, 2.739, 4.675], [5.694, 6.237, 6.64], [5.035, 3.956, 5.419], [7.401, 6.873, 8.49], [0.526, 10.098, 8.429], [7.099, 8.668, 6.545], [0.139, 6.173, 9.09], [1.997, 4.869, 4.407], [9.283, 8.581, 7.939], [3.375, 2.767, 8.141], [6.201, 4.531, 8.54], [9.938, 4.462, 0.217], [6.702, 9.809, 1.768], [4.671, 8.619, 5.525], [8.736, 6.517, 6.327]], "Si": [[4.642, 5.586, 5.568], [9.9, 10.355, 1.338], [4.649, 3.411, 1.674], [6.235, 8.588, 5.162], [2.322, 3.56, 3.466], [6.18, 3.549, 4.255], [0.694, 5.342, 10.382], [9.779, 10.157, 7.549], [3.584, 9.428, 6.469], [3.513, 9.416, 9.505], [8.13, 7.649, 7.273], [1.891, 3.364, 8.415], [7.365, 9.176, 0.414], [1.798, 5.291, 5.981], [6.74, 0.902, 5.211], [10.176, 3.598, 3.319], [8.577, 4.392, 1.206], [6.245, 3.556, 9.805], [6.012, 6.101, 8.231], [1.815, 9.409, 2.642], [5.197, 7.432, 0.124]], "Y": [[1.007, 7.948, 8.105], [9.331, 2.44, 9.324]]}}, "run_times": ["melt and quench on the learned potential PET-MAD-S 1.6 (with VASP's single points, to correct its pressure), 6 runs (98 to 103 atoms): 3,385 to 6,738 s each on 4 vCPUs (AMD EPYC, Intel Xeon).", "r²SCAN+rVV10 relaxation in VASP, 6 runs (98 to 103 atoms): 188 to 518 s each on 16 vCPUs (AMD EPYC, Intel Xeon).", "r²SCAN response to a field in VASP, 4 runs (98 to 100 atoms): 1,047 to 1,472 s each on 16 vCPUs (AMD EPYC).", "r²SCAN+rVV10 force constants in VASP, 4 runs (98 to 100 atoms): 574 to 809 s each on 16 vCPUs (AMD EPYC).", "r²SCAN+rVV10 elastic constants in VASP, 6 runs (98 to 103 atoms): 728 to 1,226 s each on 16 vCPUs (AMD EPYC).", "HSE06 levels in VASP, 4 runs (98 to 100 atoms): 98 to 174 s each on 16 vCPUs (AMD EPYC, Intel Xeon).", "r²SCAN optical spectrum in VASP, 4 runs (98 to 100 atoms): 308 to 767 s each on 16 vCPUs (AMD EPYC, Intel Xeon)."]}